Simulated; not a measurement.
{"material": "amorphous SiO₂/largely crystalline HfO₂ with an oxide layer of 50% Nb and 50% Y", "family": "dipole layers between amorphous silica and largely crystalline hafnia", "design": {"dopant": "Nb", "codopant": "Y", "share": 50}, "added_cations_1e14_per_cm2": {"Nb": 3.63, "Y": 3.63}, "method": "Learned potentials made this structure. NEP89 quenched the two films, and PET-MAD relaxed them, and then, with every mass set to 25 u, melted the middle of the stack at 5000 K, held it at 3200 K for 4.5 ps, cooled it to 1400 K in 9 ps and then to 100 K, and relaxed it. r²SCAN at 500 eV (PAW, Γ point, dipole correction) then relaxed it for up to 12 steps, towards 0.12 eV/Å. Atoms tagged 0 stayed where the potentials put them, and those tagged 2 moved as one body. The undoped stacks' and crystalline oxides' values were calculated beforehand in the DFT code, with the same PAW files. A threshold shift is the vacuum step of a blank, which is the same stack with a layer of HfO₂, less this stack's.", "check_against_measurements": "This method missed its check: for six elements, differences between mean shifts were 0.32 V off, where 0.25 was allowed and predicting no change gives 0.44. That supports a large change's direction, and not its size. The other quantities are unchecked. No measured shift was compared for Nb. Measured with Y alone, in other stacks: −0.14 V for 0.1 nm of its oxide, and −0.22 V for 0.7 nm (Zheng et al., IEEE Transactions on Electron Devices, 2022).", "limits": "There is no silicon channel, gate metal or fixed charge, and the layer was put at the interface by hand. The potentials have no explicit long-range electrostatics. PET-MAD's energies favour large dipoles more than r²SCAN's do, so it probably exaggerates differences between layers. The slab's free faces can set its gap. The melt's height is fixed by an assumed volume for each oxide, which the added thickness mostly repeats.", "note": "This is one small glass. Its step scatters from glass to glass by 0.6 to 1.2 V, depending on the layer, so only the mean of many is a prediction. A state's shares are as the DFT code divides it among the atoms, and another division would give other shares.", "zero_of_the_shifts": "The blank only adds HfO₂ to HfO₂, which should shift nothing, yet its vacuum step lies 0.26 ± 0.05 V from that of the stack with no layer, for an unknown cause. So the zero of these shifts is unsure by about that much, and those from the blank were mostly more negative than the measured ones. This layer's mean shift is negative from the blank and positive from the stack with no layer, so the calculation doesn't show which way it moves a threshold.", "threshold_shift_of_all_cells_V": {"mean": -0.158, "standard_error": 0.061, "cells": 126, "mean_from_the_stack_with_no_layer": 0.104}, "r2SCAN": {"vacuum_step_hafnia_less_silica_eV": -1.46, "slab_gap_eV": 3.089, "highest_filled_state_shares": {"O": 0.95, "Si": 0.02, "Hf": 0.0, "Y": 0.02, "Nb": 0.01}, "lowest_empty_state_shares": {"O": 0.32, "Si": 0.01, "Hf": 0.03, "Y": 0.01, "Nb": 0.64}, "threshold_shift_V": -0.395, "largest_force_left_eV_per_angstrom": 0.413, "dopants": {"Nb": {"effective_coordination_number": 4.79, "oxygen_bond_angstrom": 1.934, "share_of_its_oxygens_on_Si": 0.29, "share_of_its_oxygens_on_Hf": 0.35}, "Y": {"effective_coordination_number": 5.27, "oxygen_bond_angstrom": 2.261, "share_of_its_oxygens_on_Si": 0.33, "share_of_its_oxygens_on_Hf": 0.52}}, "Si_O_Si_bridges": 42, "oxygens_on_one_Si": 11, "O_O_bonds": 0}, "structure_from_the_learned_potentials": {"cell_angstrom": [10.5, 10.5, 29.0], "elements": "O O O O O O O O O O Si O O Si O Si O Si Si Si O O Si O Si Si O O O O O O O O O Si Si Si Si O O O O Si Si Si Si O O O O O O Si O Si Si Si O Si Si O O O Si O O O O O O O Hf O O Hf O O O Hf Hf O Hf O Hf Hf Hf Hf O Hf O O Hf O O O Hf Hf Hf O O O O O O O O O O O O Hf Hf O Hf Hf O O O Hf O O Hf O O O O O Hf O O O O O O Hf O O Hf O O O O Hf Y O O O O Nb O O O Y O O O O Nb O O O Nb O Y O Y Nb", "tags": "000000101001100110010111001110000001011111110011010100101011101010111111111211222211112211212122112222211112221211221211111121212122122122112222111111111111111111111111", "positions_angstrom": [[5.554, 1.892, 5.979], [6.562, 4.452, 5.471], [10.26, 9.547, 7.417], [0.335, 1.472, 8.535], [4.855, 10.169, 7.344], [3.696, 0.195, 5.003], [7.339, 1.503, 10.372], [0.95, 10.071, 5.09], [9.774, 6.703, 14.559], [6.982, 8.707, 7.445], [5.445, 3.518, 6.274], [10.473, 9.55, 14.532], [4.787, 9.45, 13.027], [2.313, 3.588, 5.907], [0.058, 5.784, 7.682], [3.457, 7.588, 9.419], [9.855, 5.462, 12.157], [0.138, 5.9, 6.068], [1.889, 1.726, 8.139], [4.98, 0.536, 13.483], [4.656, 7.613, 8.249], [2.106, 6.882, 8.864], [9.157, 5.453, 13.775], [7.981, 3.813, 9.44], [2.177, 0.62, 5.463], [10.296, 10.442, 8.745], [5.312, 5.085, 12.236], [2.106, 0.276, 11.823], [7.3, 3.424, 12.072], [8.821, 9.131, 5.386], [3.919, 3.954, 5.816], [5.776, 3.847, 7.863], [0.394, 7.495, 5.718], [2.238, 0.575, 7.072], [6.264, 9.827, 5.203], [7.439, 10.397, 10.265], [7.304, 8.705, 5.831], [2.288, 10.37, 10.311], [0.698, 6.121, 9.132], [6.839, 8.427, 14.12], [8.833, 10.235, 9.43], [6.248, 5.656, 9.8], [3.298, 9.125, 9.912], [0.229, 4.108, 11.412], [7.601, 5.665, 5.914], [6.919, 4.729, 8.667], [7.249, 8.411, 12.535], [6.28, 0.735, 14.374], [7.612, 5.646, 7.536], [3.97, 6.651, 10.631], [9.173, 5.46, 5.467], [8.711, 7.741, 12.212], [2.057, 3.175, 7.455], [10.387, 9.056, 5.874], [0.878, 9.79, 9.737], [5.102, 0.3, 5.86], [5.454, 6.212, 11.09], [5.566, 8.991, 8.209], [0.798, 4.759, 10.036], [10.086, 7.155, 11.686], [6.462, 4.327, 13.109], [7.103, 7.134, 5.376], [6.207, 7.476, 11.722], [1.957, 2.213, 5.041], [8.049, 2.88, 10.767], [1.336, 4.87, 5.557], [6.148, 9.665, 9.582], [9.646, 2.933, 11.146], [1.336, 3.705, 12.458], [10.255, 7.074, 10.084], [2.709, 1.274, 9.475], [7.441, 9.845, 11.794], [4.889, 2.837, 18.654], [0.521, 3.93, 17.039], [8.339, 6.87, 20.313], [1.376, 7.181, 22.464], [1.256, 4.433, 19.838], [3.041, 1.57, 18.443], [8.376, 5.815, 23.94], [10.126, 4.516, 23.569], [4.879, 1.932, 22.468], [4.879, 5.812, 23.937], [1.434, 8.201, 18.544], [10.324, 9.678, 18.251], [1.471, 2.902, 18.593], [8.383, 8.218, 18.464], [6.624, 9.765, 23.566], [6.629, 4.519, 23.567], [1.082, 8.381, 16.471], [6.698, 0.27, 19.877], [6.625, 8.292, 22.175], [6.651, 6.972, 18.287], [1.376, 1.93, 22.469], [1.43, 9.601, 20.071], [1.375, 8.621, 23.99], [8.374, 0.563, 23.944], [4.917, 8.228, 18.577], [10.084, 5.694, 19.906], [10.124, 9.766, 23.568], [3.127, 3.042, 22.183], [10.127, 3.042, 22.181], [8.373, 8.622, 23.987], [4.88, 3.372, 23.994], [4.791, 6.43, 14.982], [8.437, 9.609, 19.948], [8.536, 4.484, 19.373], [4.865, 1.619, 20.338], [4.873, 0.563, 23.939], [10.126, 8.292, 22.177], [3.126, 8.293, 22.177], [3.178, 6.991, 18.313], [8.376, 7.18, 22.462], [3.179, 5.556, 19.782], [6.278, 4.193, 17.91], [4.875, 7.181, 22.463], [3.128, 4.516, 23.57], [1.412, 1.671, 20.366], [1.377, 5.811, 23.938], [2.756, 8.24, 14.338], [6.652, 5.494, 19.676], [6.56, 1.575, 18.364], [2.573, 3.337, 14.978], [3.413, 0.551, 16.493], [7.579, 5.438, 13.628], [8.377, 3.373, 23.994], [6.609, 9.462, 18.162], [10.124, 5.763, 21.982], [8.357, 1.614, 20.316], [8.376, 1.93, 22.469], [4.894, 9.582, 20.063], [1.376, 3.37, 23.997], [3.119, 0.514, 21.983], [0.824, 7.631, 12.568], [3.126, 5.765, 21.983], [10.122, 0.514, 21.984], [3.124, 0.206, 19.947], [4.876, 8.62, 23.99], [6.624, 0.514, 21.983], [10.128, 0.435, 19.904], [4.918, 4.398, 20.079], [1.373, 0.562, 23.942], [6.628, 5.764, 21.98], [6.629, 3.043, 22.18], [3.125, 9.768, 23.568], [4.543, 4.319, 15.852], [8.857, 0.954, 16.326], [4.654, 1.626, 12.366], [1.403, 0.76, 16.383], [1.687, 5.967, 15.245], [0.906, 7.868, 14.584], [3.237, 4.147, 18.163], [3.21, 9.55, 18.112], [10.217, 1.896, 18.497], [7.059, 10.035, 15.881], [4.576, 2.178, 16.661], [10.152, 7.026, 18.414], [4.896, 6.915, 20.219], [8.733, 8.787, 16.556], [1.03, 4.298, 15.29], [3.599, 0.677, 14.51], [9.799, 4.103, 14.417], [4.836, 9.205, 16.125], [10.271, 10.212, 16.326], [5.832, 3.665, 14.397], [2.654, 1.995, 12.892], [1.444, 6.912, 20.284], [8.275, 2.778, 17.968], [4.638, 8.192, 14.513]]}, "structure_after_r2SCAN": {"cell_angstrom": [10.5, 10.5, 29.0], "elements": "O O O O O O O O O O Si O O Si O Si O Si Si Si O O Si O Si Si O O O O O O O O O Si Si Si Si O O O O Si Si Si Si O O O O O O Si O Si Si Si O Si Si O O O Si O O O O O O O Hf O O Hf O O O Hf Hf O Hf O Hf Hf Hf Hf O Hf O O Hf O O O Hf Hf Hf O O O O O O O O O O O O Hf Hf O Hf Hf O O O Hf O O Hf O O O O O Hf O O O O O O Hf O O Hf O O O O Hf Y O O O O Nb O O O Y O O O O Nb O O O Nb O Y O Y Nb", "tags": "000000101001100110010111001110000001011111110011010100101011101010111111111211222211112211212122112222211112221211221211111121212122122122112222111111111111111111111111", "positions_angstrom": [[5.554, 1.892, 5.979], [6.562, 4.452, 5.471], [10.26, 9.547, 7.417], [0.335, 1.472, 8.535], [4.855, 10.169, 7.344], [3.696, 0.195, 5.003], [7.332, 1.49, 10.392], [0.95, 10.071, 5.09], [10.328, 6.09, 14.534], [6.982, 8.707, 7.445], [5.445, 3.518, 6.274], [10.855, 9.172, 14.252], [5.115, 9.377, 12.803], [2.313, 3.588, 5.907], [0.058, 5.784, 7.682], [3.484, 7.577, 9.426], [9.849, 5.296, 12.072], [0.138, 5.9, 6.068], [1.889, 1.726, 8.139], [5.27, 0.483, 13.212], [4.656, 7.613, 8.249], [2.186, 6.747, 8.919], [9.274, 5.152, 13.73], [7.986, 3.81, 9.436], [2.177, 0.62, 5.463], [10.296, 10.442, 8.745], [5.392, 5.184, 12.261], [2.242, 0.164, 11.836], [7.361, 3.495, 12.028], [8.821, 9.131, 5.386], [3.919, 3.954, 5.816], [5.776, 3.847, 7.863], [0.394, 7.495, 5.718], [2.238, 0.575, 7.072], [6.264, 9.827, 5.203], [7.463, 10.393, 10.216], [7.304, 8.705, 5.831], [2.275, 10.346, 10.288], [0.744, 6.032, 9.118], [7.124, 8.389, 14.053], [8.796, 10.278, 9.311], [6.209, 5.646, 9.76], [3.254, 9.135, 9.784], [0.268, 3.982, 11.356], [7.601, 5.665, 5.914], [6.919, 4.729, 8.667], [7.536, 8.377, 12.47], [6.595, 0.661, 14.083], [7.612, 5.646, 7.536], [4.098, 6.83, 10.726], [9.173, 5.46, 5.467], [9.018, 7.703, 12.347], [2.057, 3.175, 7.455], [10.387, 9.056, 5.874], [0.82, 9.805, 9.804], [5.102, 0.3, 5.86], [5.567, 6.269, 11.084], [5.566, 8.991, 8.209], [0.841, 4.643, 9.987], [10.24, 6.971, 11.66], [6.525, 4.357, 13.101], [7.103, 7.134, 5.376], [6.552, 7.4, 11.641], [1.957, 2.213, 5.041], [8.074, 2.855, 10.748], [1.336, 4.87, 5.557], [6.145, 9.654, 9.594], [9.677, 2.822, 11.101], [1.397, 3.663, 12.43], [10.282, 6.971, 10.055], [2.68, 1.284, 9.499], [7.7, 9.776, 11.694], [5.334, 2.723, 18.25], [0.755, 3.816, 16.726], [8.753, 6.744, 20.008], [1.794, 7.042, 22.139], [1.67, 4.307, 19.49], [3.405, 1.444, 18.131], [8.794, 5.676, 23.615], [10.544, 4.376, 23.244], [5.296, 1.792, 22.142], [5.296, 5.673, 23.611], [1.827, 8.072, 18.271], [10.747, 9.517, 17.922], [1.848, 2.773, 18.254], [8.747, 8.053, 18.168], [7.042, 9.625, 23.241], [7.047, 4.38, 23.242], [1.492, 8.109, 16.209], [7.077, 0.147, 19.529], [7.043, 8.153, 21.849], [7.038, 6.784, 18.017], [1.793, 1.791, 22.143], [1.806, 9.481, 19.807], [1.793, 8.482, 23.664], [8.792, 0.423, 23.618], [5.291, 8.075, 18.335], [10.504, 5.565, 19.594], [10.542, 9.627, 23.242], [3.545, 2.902, 21.857], [10.544, 2.903, 21.856], [8.791, 8.482, 23.661], [5.298, 3.233, 23.668], [5.12, 6.464, 14.956], [8.838, 9.483, 19.615], [9.0, 4.329, 19.16], [5.333, 1.511, 19.953], [5.291, 0.423, 23.614], [10.544, 8.152, 21.852], [3.544, 8.154, 21.852], [3.583, 6.833, 18.006], [8.794, 7.041, 22.136], [3.578, 5.413, 19.467], [6.854, 3.978, 17.798], [5.293, 7.041, 22.137], [3.545, 4.376, 23.244], [1.825, 1.561, 20.047], [1.795, 5.672, 23.612], [3.161, 8.085, 14.045], [7.084, 5.323, 19.411], [6.967, 1.32, 17.841], [2.567, 3.066, 14.752], [3.764, 0.468, 16.216], [7.698, 5.385, 13.708], [8.795, 3.234, 23.668], [6.968, 9.261, 17.923], [10.541, 5.624, 21.656], [8.724, 1.492, 19.944], [8.794, 1.79, 22.144], [5.272, 9.463, 19.791], [1.793, 3.23, 23.671], [3.536, 0.375, 21.657], [1.108, 7.232, 12.41], [3.544, 5.626, 21.657], [10.54, 0.374, 21.658], [3.499, 0.086, 19.63], [5.294, 8.481, 23.665], [7.041, 0.375, 21.657], [10.543, 0.262, 19.574], [5.282, 4.269, 19.731], [1.791, 0.422, 23.616], [7.046, 5.625, 21.654], [7.047, 2.904, 21.854], [3.542, 9.628, 23.242], [4.306, 4.432, 15.537], [9.334, 0.845, 15.959], [4.857, 1.564, 12.11], [1.763, 0.509, 16.08], [2.28, 5.659, 15.003], [1.434, 7.553, 14.376], [3.628, 4.038, 17.8], [3.558, 9.391, 17.871], [10.658, 1.715, 18.186], [7.388, 10.231, 15.801], [4.841, 2.161, 16.331], [10.529, 6.894, 18.107], [5.285, 6.782, 19.945], [9.019, 8.73, 16.275], [1.096, 4.181, 14.937], [3.92, 0.607, 14.244], [9.781, 3.712, 14.264], [5.158, 9.275, 15.92], [10.631, 9.983, 15.965], [5.775, 3.637, 14.275], [2.867, 1.932, 12.721], [1.851, 6.787, 19.976], [8.737, 2.641, 17.729], [5.082, 8.187, 14.373]]}, "run_times": ["melt and quench of 2 cells with the learned potential PET-MAD, 64 runs (168 atoms): 2,430 to 6,181 s each on 4 vCPUs (AMD EPYC, Intel Xeon).", "r²SCAN relaxation, 128 runs (168 atoms): 105 to 1,023 s each on 16 vCPUs (AMD EPYC, Intel Xeon).", "HSE06 single point, 4 runs (168 atoms): 433 to 1,474 s each on 16 vCPUs (AMD EPYC, Intel Xeon)."]}